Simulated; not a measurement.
{"material": "amorphous Co₇₄Zr₁₄Fe₁₂", "nominal_atomic_percent": {"Co": 74.0, "Fe": 12.0, "Zr": 14.0}, "how_its_cells_were_made": "The learned potential PET-OMat-S 1.0 cooled 4 melts of about 100 atoms (starting temperature 1800 to 2000 K) at 14 to 15 K/ps, with its pressure corrected to DFT's, to 45% of their starting temperature, and then to 300 K in a few ps. VASP, in r²SCAN at one k-point, with collinear spin from a ferromagnetic start, then relaxed each glass's atoms and volume at 0 K. So fast a quench leaves more disorder than a real glass has, and the composition may really crystallise or unmix.", "cell": "Number 1 of 4. One cell's values scatter about the glass's.", "atoms_in_the_cell": {"Co": 74, "Fe": 12, "Zr": 14}, "structure": {"method": "A learned potential's quench, relaxed in r²SCAN by VASP.", "cubic_cell_side_angstrom": 10.789, "positions_angstrom": {"Co": [[6.54, 10.71, 8.76], [7.36, 5.37, 3.77], [10.57, 2.91, 1.6], [5.65, 10.69, 6.44], [5.27, 2.43, 5.75], [8.71, 2.34, 0.04], [1.34, 4.24, 0.31], [9.1, 8.73, 3.22], [0.39, 9.7, 3.51], [5.8, 0.95, 2.1], [5.03, 4.22, 9.75], [1.22, 9.93, 9.77], [2.83, 0.7, 10.32], [7.14, 1.68, 7.14], [9.59, 10.74, 1.87], [6.7, 2.23, 9.56], [8.13, 5.3, 6.38], [10.44, 10.49, 7.9], [0.85, 4.21, 8.72], [6.44, 7.01, 5.49], [8.47, 7.6, 7.11], [2.27, 8.73, 2.59], [6.6, 8.78, 7.5], [4.27, 7.11, 10.37], [9.53, 5.65, 8.27], [1.17, 6.32, 7.68], [2.7, 6.38, 3.45], [0.93, 0.13, 5.78], [3.04, 9.11, 0.46], [8.47, 4.43, 1.49], [3.35, 10.4, 6.21], [2.85, 5.47, 9.57], [7.34, 9.17, 5.09], [3.3, 7.02, 7.7], [9.82, 4.32, 10.32], [8.76, 6.67, 2.25], [9.24, 10.76, 4.4], [7.35, 10.22, 2.84], [3.56, 2.16, 3.2], [10.62, 4.25, 6.63], [7.63, 3.3, 5.38], [8.26, 10.35, 6.87], [1.54, 9.03, 7.56], [2.01, 6.65, 1.1], [4.74, 8.45, 6.22], [6.75, 7.8, 3.15], [2.82, 3.05, 9.75], [6.35, 8.55, 10.03], [5.66, 9.18, 1.35], [8.64, 0.96, 8.83], [4.0, 6.38, 5.59], [3.12, 1.74, 5.61], [7.02, 0.89, 4.83], [8.68, 7.06, 4.69], [8.03, 8.7, 1.0], [5.1, 6.07, 3.54], [8.76, 3.32, 8.23], [9.81, 10.43, 10.38], [2.0, 7.76, 9.59], [3.6, 0.15, 1.8], [10.42, 6.63, 6.07], [2.03, 0.55, 7.96], [0.41, 6.2, 10.01], [6.37, 3.8, 7.67], [6.57, 3.26, 0.84], [3.55, 4.21, 4.43], [8.39, 9.14, 9.19], [0.25, 1.46, 3.41], [7.55, 4.59, 9.79], [1.13, 0.03, 1.31], [1.3, 2.94, 4.85], [5.73, 4.78, 5.66], [1.35, 2.52, 7.18], [4.22, 7.56, 2.01]], "Fe": [[2.11, 2.2, 1.38], [10.07, 9.03, 5.79], [1.54, 5.39, 5.26], [5.11, 0.05, 10.6], [10.61, 5.53, 1.49], [8.71, 6.82, 10.2], [1.59, 4.31, 2.87], [4.54, 2.24, 0.49], [2.27, 0.23, 3.76], [7.5, 0.25, 0.43], [0.27, 7.04, 3.51], [10.39, 8.08, 8.53]], "Zr": [[10.78, 8.34, 0.91], [9.68, 1.81, 6.1], [0.35, 1.84, 9.8], [4.51, 1.65, 8.25], [8.37, 2.01, 2.8], [4.83, 9.75, 3.91], [3.78, 4.72, 1.37], [9.85, 4.52, 4.08], [2.07, 8.27, 5.26], [5.8, 3.35, 3.3], [6.44, 6.19, 0.93], [4.06, 9.29, 8.67], [5.95, 6.37, 8.27], [3.37, 4.29, 7.17]]}}, "density": {"method": "The volume that VASP's r²SCAN gave after the learned potential's quench.", "known_error": "Against 31 measured amorphous metals it was 3% high on average, and its root-mean-square error in a change was 9%.", "g_per_cm3": 8.34}}